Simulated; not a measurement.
{"material": "Cu(111) on BaO-ended BaSnO₃(001) (cubic perovskite structure)", "family": "metal films on oxides and halides", "design": {"metal": "Cu(111)", "substrate": "BaSnO3(001):BaO"}, "interface": "Cu(111) on BaO-ended BaSnO₃(001) (cubic perovskite structure)", "metal_structure": "fcc", "model": "A clean film on a clean face, at 0 K. It is strained to a common cell with at least six of its atoms to a layer, and never to a smaller one or a multiple of that, even where the two lattices match, so it usually meets the face at many different sites. The work of adhesion is the work to part them, or twice the metal's surface energy if that is less. The contact angle follows from it by the Young–Dupré equation.", "method": "r²SCAN+rVV10 with PAW at 450 eV, in the DFT code. The learned potential PET-MAD searched for the face's reconstruction and the film's placing, and DFT relaxed the lowest that it found, with the ceramic's lower half held and the film's outer layers rigid. There is no dipole correction. Each material's crystal and surface energy, and an insulator's band edges, were calculated once beforehand, and aren't among this design's timed runs.", "check_against_measurements": {"summary": "The work of adhesion was compared with published wetting, mostly read at second hand (Harding 1970, Ogino 1973, Li 1992, Gladkikh 2015, and others). Nearly all is of liquid drops, whose works were divided by 0.78, the median ratio of the liquids' measured tensions to the calculated surface energies. On 46 pairs, changes were 0.73 J/m² off, against 0.84 for predicting none, but changes of substrate alone were no better than predicting none, and Fe, Co and Ni on silica came out about 1 J/m² too low. So the least change is supported only for a change of metal. A single contact angle, fitted to all pairs, does better, at 0.60. Pairs that reacted in the laboratory were left out, though some are allowed here, such as Ti on MgO. The angle was not scored, and the height and the barrier are unchecked. Three pairs that were found later, on Y₂O₃ and BaTiO₃, were missed by 0.4 to 0.6 J/m², and leave those figures nearly as they are. Only 16 of the listed crystals were compared, so the rest are unchecked, as are films of Sb, Bi and compounds.", "properties": {"work of adhesion": {"bar": "missed, with an error in a change of 0.73 J/m² where at most 0.45 was allowed, and 73% of signs right where 80% were needed", "least_change_taken_as_resolved": "0.8 J/m²"}}, "failed": {"a work of adhesion's change between two substrates": "an error in a change of 0.68 J/m², against a bar of 0.45 and 0.60 for predicting no change"}}, "warnings": ["A barrier below about 1 eV may be no barrier at all, since r²SCAN's Fermi level stops near its own conduction edge, which lies up to 0.8 eV below HSE06's."], "caution": "Some of these results are doubtful; see the notes after them.", "work_of_adhesion_J_per_m2": 0.63, "work_to_part_J_per_m2": 0.63, "work_to_part_before_sides_relax_J_per_m2": 1.02, "work_to_part_by_PET_MAD_J_per_m2": 0.43, "given_back_as_sides_relax_J_per_m2": {"film": 0.32, "ceramic": 0.07}, "contact_angle_degrees": 131, "metal_surface_energy_J_per_m2": 1.85, "ceramic_surface_energy_mean_of_both_faces_J_per_m2": 1.4, "first_layer_above_highest_ceramic_atom_angstrom": 2.5, "first_layer_to_nearest_ceramic_atom": {"Cu–Ba": {"least_angstrom": 2.99, "mean_angstrom": 3.25, "film_atoms": 15, "film_atoms_near_the_least": 10, "near_means_within_angstrom": 0.35}, "Cu–O": {"least_angstrom": 2.13, "mean_angstrom": 3.03, "film_atoms": 15, "film_atoms_near_the_least": 4, "near_means_within_angstrom": 0.35}, "Cu–Sn": {"least_angstrom": 4.23, "mean_angstrom": 4.92, "film_atoms": 15, "film_atoms_near_the_least": 4, "near_means_within_angstrom": 0.35}}, "in_the_top_angstrom_of_a_cell_of_the_bare_face": "1 O and 1 Ba", "area_angstrom2": 84.8, "film_principal_strains": [0.0344, -0.0046], "angle_as_laid_between_film_shortest_in_plane_bond_and_face_shortest_repeat_degrees": 12.5, "k_mesh": [3, 3, 1], "electron_barrier_with_HSE06_edges_eV": -0.02, "ceramic_HSE06_gap_on_its_mesh_eV": 2.64, "barrier_range_over_the_middle_atoms_eV": 0.54, "barrier_definition": "The bulk's HSE06 conduction edge, lined up on the electrostatic potential at the slab's middle atoms, less the slab's r²SCAN+rVV10 Fermi level. The range is the span of those atoms' line-ups. That span is between single sites of a thin, relaxed slab, and isn't the mean's error. In 173 test designs the innermost atoms alone moved the mean by at most about 0.25 eV.", "bulk_HSE06_and_r2SCAN_edges_seconds_on_16_CPUs": 5, "structure_relaxed_by_PET_MAD": {"cell_angstrom": [[4.118, 8.237, 0.0], [-8.237, 4.118, 0.0], [0.0, 0.0, 25.982]], "elements": ["Ba", "Ba", "Ba", "Ba", "Ba", "O", "O", "O", "O", "O", "Sn", "Sn", "Sn", "Sn", "Sn", "O", "O", "O", "O", "O", "O", "O", "O", "O", "O", "Ba", "Ba", "Ba", "Ba", "Ba", "O", "O", "O", "O", "O", "Sn", "Sn", "Sn", "Sn", "Sn", "O", "O", "O", "O", "O", "O", "O", "O", "O", "O", "Cu", "Cu", "Cu", "Cu", "Cu", "Cu", "Cu", "Cu", "Cu", "Cu", "Cu", "Cu", "Cu", "Cu", "Cu", "Cu", "Cu", "Cu", "Cu", "Cu", "Cu", "Cu", "Cu", "Cu", "Cu", "Cu", "Cu", "Cu", "Cu", "Cu", "Cu", "Cu", "Cu", "Cu", "Cu", "Cu", "Cu", "Cu", "Cu", "Cu", "Cu", "Cu", "Cu", "Cu", "Cu", "Cu", "Cu", "Cu", "Cu", "Cu", "Cu", "Cu", "Cu", "Cu", "Cu", "Cu", "Cu", "Cu", "Cu", "Cu"], "positions_angstrom": [[-4.128, 4.18, 11.482], [-4.079, 8.208, 11.536], [0.001, 0.002, 11.496], [-0.046, 4.154, 11.53], [0.006, 8.181, 11.493], [-2.147, 2.127, 11.778], [-2.057, 6.178, 11.646], [-1.972, 10.242, 11.772], [-6.23, 6.128, 11.774], [2.118, 6.239, 11.781], [-2.076, 2.072, 9.612], [-2.059, 6.18, 9.595], [-2.041, 10.288, 9.612], [-6.196, 6.184, 9.614], [2.079, 6.177, 9.616], [-4.117, 2.06, 9.614], [-4.146, 6.192, 9.625], [-4.101, 10.285, 9.669], [-0.016, 2.073, 9.668], [0.03, 6.171, 9.627], [-2.06, 4.116, 9.603], [-2.053, 8.243, 9.607], [-6.192, 4.114, 9.648], [2.062, 4.122, 9.695], [2.078, 8.246, 9.653], [-4.118, 4.118, 7.528], [-4.118, 8.237, 7.528], [0.0, 0.0, 7.528], [0.0, 4.118, 7.528], [0.0, 8.237, 7.528], [-2.059, 2.059, 7.528], [-2.059, 6.178, 7.528], [-2.059, 10.296, 7.528], [-6.178, 6.178, 7.528], [2.059, 6.178, 7.528], [-2.059, 2.059, 5.517], [-2.059, 6.177, 5.517], [-2.059, 10.295, 5.517], [-6.177, 6.177, 5.517], [2.059, 6.177, 5.517], [0.0, 10.296, 5.5], [-4.118, 6.177, 5.5], [-4.118, 10.296, 5.5], [0.0, 2.059, 5.5], [0.0, 6.177, 5.5], [-2.059, 4.118, 5.5], [-2.059, 8.236, 5.5], [-6.177, 4.118, 5.5], [-6.177, 8.236, 5.5], [2.06, 8.236, 5.5], [-4.442, 15.582, 14.483], [-5.103, 13.1, 14.458], [-1.726, 18.881, 13.779], [-2.066, 16.5, 14.456], [-6.42, 17.278, 14.363], [-6.748, 14.758, 13.75], [-7.616, 12.471, 14.497], [-4.037, 18.152, 14.453], [-8.318, 18.95, 14.458], [-8.879, 16.474, 14.466], [-9.716, 14.127, 13.746], [-5.94, 19.833, 14.391], [-2.399, 14.118, 13.764], [-11.362, 15.781, 14.459], [-7.897, 21.525, 14.495], [-3.52, 16.692, 16.44], [-3.992, 14.153, 16.379], [-4.609, 11.669, 16.373], [-1.06, 17.512, 16.432], [-5.454, 18.331, 16.419], [-6.008, 15.813, 16.334], [-6.487, 13.397, 16.429], [-2.901, 19.166, 16.349], [-7.359, 20.009, 16.429], [-7.874, 17.494, 16.43], [-8.391, 14.926, 16.211], [-4.9, 20.783, 16.419], [-9.854, 19.115, 16.358], [-10.321, 16.686, 16.423], [-10.821, 14.233, 16.364], [-2.475, 17.731, 18.426], [-3.024, 15.26, 18.426], [-3.573, 12.789, 18.426], [-4.122, 10.318, 18.426], [-4.396, 19.379, 18.426], [-4.946, 16.908, 18.426], [-5.495, 14.437, 18.426], [-6.044, 11.966, 18.426], [-6.318, 21.026, 18.426], [-6.868, 18.555, 18.426], [-7.417, 16.084, 18.426], [-7.966, 13.613, 18.426], [-8.789, 20.202, 18.426], [-9.338, 17.731, 18.426], [-9.888, 15.26, 18.426], [-4.488, 15.535, 20.482], [-5.037, 13.064, 20.482], [-1.468, 18.83, 20.482], [-2.017, 16.359, 20.482], [-6.41, 17.182, 20.482], [-6.959, 14.711, 20.482], [-7.508, 12.24, 20.482], [-3.939, 18.006, 20.482], [-8.332, 18.83, 20.482], [-8.881, 16.359, 20.482], [-9.43, 13.888, 20.482], [-5.861, 19.653, 20.482], [-2.566, 13.888, 20.482], [-11.352, 15.535, 20.482], [-7.783, 21.301, 20.482]]}, "structure_relaxed_by_DFT": {"cell_angstrom": [[4.118, 8.237, 0.0], [-8.237, 4.118, 0.0], [0.0, 0.0, 25.982]], "elements": ["Ba", "Ba", "Ba", "Ba", "Ba", "O", "O", "O", "O", "O", "Sn", "Sn", "Sn", "Sn", "Sn", "O", "O", "O", "O", "O", "O", "O", "O", "O", "O", "Ba", "Ba", "Ba", "Ba", "Ba", "O", "O", "O", "O", "O", "Sn", "Sn", "Sn", "Sn", "Sn", "O", "O", "O", "O", "O", "O", "O", "O", "O", "O", "Cu", "Cu", "Cu", "Cu", "Cu", "Cu", "Cu", "Cu", "Cu", "Cu", "Cu", "Cu", "Cu", "Cu", "Cu", "Cu", "Cu", "Cu", "Cu", "Cu", "Cu", "Cu", "Cu", "Cu", "Cu", "Cu", "Cu", "Cu", "Cu", "Cu", "Cu", "Cu", "Cu", "Cu", "Cu", "Cu", "Cu", "Cu", "Cu", "Cu", "Cu", "Cu", "Cu", "Cu", "Cu", "Cu", "Cu", "Cu", "Cu", "Cu", "Cu", "Cu", "Cu", "Cu", "Cu", "Cu", "Cu", "Cu", "Cu", "Cu"], "positions_angstrom": [[-4.127, 4.154, 11.472], [-4.079, 8.211, 11.521], [0.001, -0.002, 11.478], [-0.041, 4.143, 11.516], [0.013, 8.199, 11.482], [-2.166, 2.137, 11.724], [-2.059, 6.175, 11.618], [-1.949, 10.222, 11.725], [-6.247, 6.128, 11.738], [2.13, 6.234, 11.742], [-2.077, 2.072, 9.622], [-2.059, 6.178, 9.59], [-2.04, 10.282, 9.621], [-6.196, 6.179, 9.624], [2.078, 6.177, 9.626], [-4.118, 2.058, 9.55], [-4.146, 6.187, 9.594], [-4.101, 10.282, 9.622], [-0.017, 2.072, 9.62], [0.028, 6.169, 9.595], [-2.062, 4.119, 9.557], [-2.056, 8.236, 9.561], [-6.194, 4.11, 9.607], [2.059, 4.119, 9.65], [2.076, 8.244, 9.608], [-4.118, 4.118, 7.528], [-4.118, 8.237, 7.528], [0.0, 0.0, 7.528], [0.0, 4.118, 7.528], [0.0, 8.237, 7.528], [-2.059, 2.059, 7.528], [-2.059, 6.178, 7.528], [-2.059, 10.296, 7.528], [-6.178, 6.178, 7.528], [2.059, 6.178, 7.528], [-2.059, 2.059, 5.517], [-2.059, 6.177, 5.517], [-2.059, 10.295, 5.517], [-6.177, 6.177, 5.517], [2.059, 6.177, 5.517], [0.0, 10.296, 5.5], [-4.118, 6.177, 5.5], [-4.118, 10.296, 5.5], [0.0, 2.059, 5.5], [0.0, 6.177, 5.5], [-2.059, 4.118, 5.5], [-2.059, 8.236, 5.5], [-6.177, 4.118, 5.5], [-6.177, 8.236, 5.5], [2.06, 8.236, 5.5], [-4.472, 15.612, 14.412], [-5.068, 13.144, 14.362], [-1.656, 18.9, 13.854], [-2.067, 16.488, 14.375], [-6.434, 17.295, 14.304], [-6.857, 14.775, 13.878], [-7.595, 12.416, 14.42], [-4.017, 18.125, 14.392], [-8.334, 18.96, 14.392], [-8.886, 16.488, 14.391], [-9.611, 14.092, 13.86], [-5.926, 19.791, 14.319], [-2.464, 14.08, 13.826], [-11.384, 15.721, 14.368], [-7.868, 21.476, 14.423], [-3.511, 16.689, 16.361], [-3.997, 14.171, 16.296], [-4.626, 11.681, 16.277], [-1.061, 17.517, 16.335], [-5.448, 18.328, 16.337], [-6.01, 15.823, 16.269], [-6.494, 13.408, 16.324], [-2.916, 19.162, 16.292], [-7.348, 19.998, 16.349], [-7.88, 17.5, 16.348], [-8.408, 14.942, 16.144], [-4.905, 20.798, 16.319], [-9.85, 19.124, 16.288], [-10.342, 16.698, 16.318], [-10.849, 14.236, 16.296], [-2.473, 17.72, 18.331], [-3.022, 15.249, 18.331], [-3.571, 12.778, 18.331], [-4.12, 10.307, 18.331], [-4.395, 19.367, 18.331], [-4.944, 16.896, 18.331], [-5.493, 14.425, 18.331], [-6.042, 11.954, 18.331], [-6.317, 21.015, 18.331], [-6.866, 18.544, 18.331], [-7.415, 16.073, 18.331], [-7.964, 13.602, 18.331], [-8.788, 20.191, 18.331], [-9.337, 17.72, 18.331], [-9.886, 15.249, 18.331], [-4.486, 15.524, 20.387], [-5.036, 13.053, 20.387], [-1.466, 18.818, 20.387], [-2.015, 16.347, 20.387], [-6.408, 17.171, 20.387], [-6.957, 14.7, 20.387], [-7.506, 12.229, 20.387], [-3.937, 17.995, 20.387], [-8.33, 18.818, 20.387], [-8.879, 16.347, 20.387], [-9.428, 13.876, 20.387], [-5.859, 19.642, 20.387], [-2.565, 13.876, 20.387], [-11.35, 15.524, 20.387], [-7.781, 21.289, 20.387]]}, "notes_on_the_results": {"known_limit": "The size of a negative barrier is unsure. Such a value says only that this method finds no barrier, with r²SCAN+rVV10's Fermi level above even HSE06's bulk conduction edge. On this face the value doesn't converge with the slab's thickness, as the ceramic's edge slopes right through the slab, perhaps because the film charges its tin-ended far face. "}, "run_times": ["search of a film's placings with PET-MAD (110 atoms): 108 s on 16 vCPUs (AMD EPYC).", "r²SCAN+rVV10 relaxation of a slab, 5 runs (50 to 110 atoms): 34 to 448 s each on 16 vCPUs (AMD EPYC).", "r²SCAN+rVV10 levels of a slab (110 atoms): 86 s on 16 vCPUs (AMD EPYC)."]}